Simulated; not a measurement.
{"formula": "AlCrF6", "space_group": "Fm-3m", "property": "relaxed structure and formation energy", "method": {"name": "r²SCAN+U (U = 1 eV on Cr)", "program": "dft", "known_error": "On oxides and halides with a U in our tests, it missed measured formation enthalpies by 0.03 eV per atom and volumes by 1% on average. Its competing phases and elements may have used any of our builds. Put on one zero, their energies agreed within 0.13 meV per atom in nine of ten, but about one magnetic run in fifty ended in another state."}, "notes": ["A learned potential took the relaxation's first steps, and DFT finished it. No distortion of lower symmetry was looked for, except any that an order of spins or orbitals brings, so the crystal may be unstable against one.", "The hull is built from a list of measured and predicted phases of these elements, in the same method. Most of those were relaxed by a learned potential and then loosely by DFT, which in a few left the potential's cell as it was.", "The energies of the metals with a U, and of O₂, F₂ and Cl₂, each have a shift that is fitted to measured formation enthalpies.", "In our tests on fluorides of Cr and Co, the method favoured the metal's higher valence by about 0.2 eV per metal atom, which bears on the energy above the hull.", "The formation energy is relative to fcc Al, Cr's fitted energy and F₂'s fitted energy.", "Its gap is called direct or indirect in the zone of the magnetic cell, which is twice as large as the crystal's primitive cell and folds its bands.", "In our tests on five chlorides and bromides, the gap in r²SCAN with a U was up to 1.5 eV too narrow. We have tested no fluoride, whose gap may be several eV too narrow.", "r²SCAN+U can choose the wrong magnetic order, or give one to a crystal that really has none."], "values": {"formation_energy_eV_per_atom": -3.437, "energy_above_hull_meV_per_atom": 28, "band_gap_eV": 3.66, "gap_is_direct": true, "least_direct_gap_eV": 3.66, "density_g_per_cm3": 3.16, "volume_Å3_per_atom": 12.69, "magnetic_order": "antiferromagnetic", "kind_of_order_is_decided_in_this_method": true, "net_moment_μB_per_formula_unit": 0.0, "dimensions_of_bonding": 3, "is_polar": false, "nearest_neighbours_Å": {"Al–F": 1.8, "Cr–F": 1.9}, "neighbours": {"Al": "6 F at 1.80 Å [AlF₆ octahedron]", "Cr": "6 F at 1.90 Å [CrF₆ octahedron]", "F": "1 Al at 1.80 Å and 1 Cr at 1.90 Å (Al–F–Cr 180°)"}, "shortest_distances_of_other_pairs_Å": {"Al–Cr": 3.7}, "lowest_mixture_of_other_formulas": [{"formula": "AlF3", "space_group": "R-3c", "share_of_atoms": 0.5, "formation_energy_eV_per_atom": -3.886, "structure_is_from": "the Materials Project"}, {"formula": "CrF3", "space_group": "R-3c", "share_of_atoms": 0.5, "formation_energy_eV_per_atom": -3.044, "structure_is_from": "the Materials Project"}], "energy_above_that_mixture_meV_per_atom": 28}, "structure": {"cell": {"a": 7.405}, "sites": [["Al", "4a", 0, 0, 0], ["Cr", "4b", 0.5, 0.5, 0.5], ["F", "24e", 0.243, 0, 0]], "relaxed_in": "r²SCAN+U (U = 1 eV on Cr)", "before_relaxation": {"source": "a calculated one, made by putting other elements into a structure from the Materials Project or the Crystallography Open Database and relaxing it with the learned potential PET-OMat", "space_group": "Fm-3m", "cell": {"a": 7.53}, "sites": [["Al", "4a", 0, 0, 0], ["Cr", "4b", 0.5, 0.5, 0.5], ["F", "24e", 0.242, 0, 0]]}}, "notes_on_the_results": {"notes": ["Through its 6 F, Al shares corners with 6 Cr. Through its 6 F, Cr shares corners with 6 Al.", "Another structure of this formula, one from Alexandria in space group R-3, lies 22 meV per atom below the crystal. That structure has a formation energy of −3.459 eV per atom and 11.2 Å³ per atom, and is listed with 8 atoms in its primitive cell. On its own mesh of k-points, that structure's gap is 3.9 eV in r²SCAN+U (a full calculation may find another magnetic order, and a gap that differs by about 1 eV).", "Occupations of the d shells' natural orbitals, out of 1 for each spin, with U = 1 eV on Cr: Cr, majority 0.97 × 3, 0.22 × 2 and minority 0.18 × 2, 0.09 × 3."]}, "run_times": {"relaxation_and_ground_state": ["r²SCAN+U single point, 8 runs (spin-polarised): from 3 s (8 atoms, 5×5×5 k-mesh) to 13 s (16 atoms, 216 k-points) on 4 vCPUs, summing to 58 s.", "r²SCAN+U relaxation (8 atoms, 5×5×5 k-mesh, spin-polarised, 6 steps): 8 s on 4 vCPUs (Intel Xeon 6975P-C).", "r²SCAN+U single point (8 atoms, 4×4×4 k-mesh, light settings): 3 s on 4 vCPUs (Intel Xeon Platinum 8488C).", "r²SCAN+U single point with band energies (16 atoms, 216 k-points, bands at 40 k-points, spin-polarised): 16 s on 4 vCPUs (AMD EPYC 9R45).", "r²SCAN+U single point with band energies (16 atoms, 216 k-points, bands at 9 k-points, spin-polarised): 4 s on 16 vCPUs (AMD EPYC).", "Together these used 6.7 vCPU-minutes."]}}